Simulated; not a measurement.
{"formula": "Ta4Rh2N", "space_group": "Fd-3m", "property": "relaxed structure and formation energy", "method": {"name": "r²SCAN", "program": "dft", "known_error": "On alloys and other crystals with few anions or none in our tests, it missed measured formation enthalpies by 0.05 eV per atom and volumes by 1.5% on average. Its competing phases and elements may have used any of our builds. Put on one zero, their energies agreed within 0.13 meV per atom in nine of ten, but about one magnetic run in fifty ended in another state."}, "notes": ["A learned potential took the relaxation's first steps, and DFT finished it. No distortion of lower symmetry was looked for, except any that an order of spins or orbitals brings, so the crystal may be unstable against one.", "The values with spin–orbit coupling rest on a further run, with no atom moved and the spins started along c. All the others leave it out.", "The hull is built from a list of measured and predicted phases of these elements, in the same method. Most of those were relaxed by a learned potential and then loosely by DFT, which in a few left the potential's cell as it was.", "In our tests the cohesive energies of 22 transition metals missed by 0.4 eV per atom on average, and a compound carries its elements' errors in proportion.", "The states at the Fermi level are averaged over about 0.1 eV.", "A label such as Ta1 counts that element's sites, in the structure's order.", "The formation energy is relative to bcc Ta, fcc Rh and N₂ molecules.", "Our list of phases has no other structure of this formula, so none was compared."], "caution": "Some of these results are doubtful; see the notes after them.", "structure": {"origin_choice": 2, "cell": {"a": 11.842}, "sites": [["Ta", "16c", 0, 0, 0], ["Ta", "48f", 0.4426, 0.125, 0.125], ["Rh", "32e", 0.2126, 0.2126, 0.2126], ["N", "16d", 0.5, 0.5, 0.5]], "relaxed_in": "r²SCAN", "before_relaxation": {"source": "a calculated one from the Alexandria database", "space_group": "Fd-3m", "origin_choice": 2, "cell": {"a": 11.922}, "sites": [["Ta", "16c", 0, 0, 0], ["Ta", "48f", 0.4432, 0.125, 0.125], ["Rh", "32e", 0.2127, 0.2127, 0.2127], ["N", "16d", 0.5, 0.5, 0.5]]}}, "values": {"formation_energy_eV_per_atom": -0.727, "energy_above_hull_meV_per_atom": 17, "cohesive_energy_eV_per_atom": 7.51, "band_gap_eV": 0.0, "states_at_fermi_level_per_eV_per_atom": 0.62, "unenhanced_sommerfeld_coefficient_mJ_per_K2_per_mol_of_atoms": 1.46, "density_g_per_cm3": 15.1, "volume_Å3_per_atom": 14.83, "magnetic_order": "ferromagnetic", "kind_of_order_is_decided_in_this_method": true, "net_moment_μB_per_formula_unit": 1.58, "formation_energy_with_spin_orbit_eV_per_atom": -0.735, "band_gap_with_spin_orbit_eV": 0.0, "states_at_fermi_level_with_spin_orbit_per_eV_per_atom": 0.84, "dimensions_of_bonding": 3, "is_polar": false, "nearest_neighbours_Å": {"Ta–N": 2.2, "Ta–Rh": 2.59}, "neighbours": {"Ta1": "6 Rh at 2.59 Å and 6 Ta at 3.10 Å [icosahedron]", "Ta2": "2 N at 2.20 Å (144° apart), 4 Rh (2 at 2.73 and 2 at 3.09 Å) and 10 Ta (4 at 3.06, 2 at 3.10 and 4 at 3.17 Å)", "Rh": "9 Ta (3 at 2.59, 3 at 2.73 and 3 at 3.09 Å) and 3 Rh at 2.93 Å", "N": "6 Ta at 2.20 Å [NTa₆ octahedron]"}, "lowest_mixture_of_other_formulas": [{"formula": "Ta2N", "space_group": "P-31m", "share_of_atoms": 0.429, "formation_energy_eV_per_atom": -1.035, "structure_is_from": "the Materials Project"}, {"formula": "TaRh2", "space_group": "I4_1/amd", "share_of_atoms": 0.343, "formation_energy_eV_per_atom": -0.633, "structure_is_from": "our own calculations"}, {"formula": "Ta3Rh", "space_group": "Pm-3n", "share_of_atoms": 0.229, "formation_energy_eV_per_atom": -0.364, "structure_is_by_analogy": true}], "energy_above_that_mixture_meV_per_atom": 17}, "notes_on_the_results": {"notes": ["The relaxed crystal is itself among the listed phases, one built by analogy with a form of Ta₄Co₂N.", "DFT often gives a metal weak moments that the real one lacks, so this one's may not be real.", "Spin–orbit coupling's change in the states at the Fermi level is so large that it may come from a sharp peak in the density of states, and is then unreliable."]}, "run_times": {"relaxation_and_ground_state": ["The learned potential PET-MAD, first guess at the structure, which DFT may not use (28 atoms): 20 s on 4 vCPUs (Intel Xeon).", "r²SCAN single point, 2 runs (28 atoms): 24 s (5×5×5 k-mesh, light settings) and 27 s (3×3×3 k-mesh, spin-polarised) on 4 vCPUs (Intel Xeon).", "r²SCAN single point, 20 runs (spin-polarised): from 15 s (28 atoms, 108 k-points, light settings) to 3.3 min (28 atoms, 5×5×5 k-mesh, light settings) on 16 vCPUs (Intel Xeon), summing to 30 min.", "r²SCAN relaxation, 4 runs (spin-polarised): from 36 s (28 atoms, 5×5×5 k-mesh, 4 steps) to 6.2 min (56 atoms, 72 k-points, 6 steps) on 16 vCPUs (Intel Xeon), summing to 13 min.", "r²SCAN single point with band energies (28 atoms, 6×6×6 k-mesh, bands at 29 k-points, spin-polarised): 45 s on 16 vCPUs (Intel Xeon).", "r²SCAN single point with density of states (28 atoms, 4×4×4 k-mesh, 8×8×8 k-mesh for the density of states, spin-polarised): 22 s on 16 vCPUs (Intel Xeon).", "r²SCAN+SOC single point with density of states (28 atoms, 4×4×4 k-mesh, 8×8×8 k-mesh for the density of states): 2.9 min on 16 vCPUs (Intel Xeon).", "Together these used 13 vCPU-hours."]}}